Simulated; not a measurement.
{"title": "On CoCl₂(10-14), one Co atom takes 1 hfac in exchange for the surface's halide", "sort": "ligand exchange", "process": "A model of a step in thermal atomic layer etching. Materials and reagents are varied systematically, so this pair needn't be a known or workable etch.", "surface": "CoCl₂(10-14). The reacting atom is one of the top Co atoms, chosen for its low coordination. It starts with 5 Cl as neighbours, of which no Cl is terminal.", "notation": "Each energy is that of its equation's right side less the left, so it's negative where energy is released. What isn't in square brackets is a gas. hfac is hexafluoroacetylacetonate.", "series": [{"series": "On chlorides, heavier halides and chlorinated surfaces, a metal atom takes 1 hfac in exchange for the surface's halide", "what_changes": "the surface", "here": "CoCl₂(10-14)"}, {"series": "On the (10-14) face of a dichloride of the CdCl₂ type, a metal atom takes 1 hfac in exchange for the surface's halide", "what_changes": "the compound", "here": "CoCl₂"}, {"series": "On CoCl₂(10-14), one Co atom takes 1 of an anionic ligand in exchange for the surface's halide", "what_changes": "the ligand", "here": "hfac"}, {"series": "On CoCl₂(10-14), one Co atom takes one hfac after another", "what_changes": "their number", "here": 1}], "method": {"slab": "The slab was cut from the crystal, at r²SCAN+rVV10's lattice, as a stoichiometric and nonpolar one whose ending the learned potential PET-MAD chose. Both its sides were relaxed in r²SCAN+rVV10 before its lowest atoms were held. Its ions start in high spin, all parallel. The searches for lower electronic states keep that order, and no Hubbard U is used. For this record DFT relaxed all but the 18 held atoms of the slab's 72 (Co₂₄Cl₄₈), in a periodic cell of 12.70 by 12.70 Å at 67° (1.49 nm²) that is 27.5 Å high.", "dft": "Plane-wave PAW DFT in our DFT code, with a cutoff of 570 eV (around which the plane waves fade out), the Γ point alone, Gaussian smearing of 0.02 eV and a dipole correction. Each gas is one molecule in a box, at the same cutoff. Structures were converged on r²SCAN+rVV10's own forces, to 0.03 eV/Å unless a doubt says otherwise, by our optimiser, in which a learned potential only chooses the next point. Each energy is then a single point with a search for lower electronic states, magnetic ones included. The values in HSE06-D3(BJ), rev-vdW-DF2, RPBE and ωB97M-V are such single points on r²SCAN+rVV10's structures, and not those methods' own minima or saddles. RPBE has no dispersion term, so can put a state that dispersion binds, as it does a large adsorbed molecule, far too high.", "search": "Each changed surface was searched with the potential PET-MAD-S 1.6, learned from r²SCAN without spin, with D3(BJ) added, in 144 to 480 relaxations from random starts, short hot dynamics, ligands placed anew and hops of anions. That potential was shown Mg in place of Co, and Zn for the reacting atom. The lowest forms were then annealed and ranked again by a second learned potential, for further starts. Only forms in which every ligand is whole and bonded to the reacting atom, and no other metal atom has moved by over 1.6 Å, were counted. Those counts include a deeper search, from new starts and with more moves of anions, for the surface without its Co atom and 2 Cl. The vacancy was also searched without the limit on moves, which gained 0.1 eV at most. Molecules' shapes and spins were searched with the learned potential OrbMol-v2. DFT relaxed the lowest one or few of each, and its own lowest is given. A lower form may exist.", "crystal": "The bulk crystal is CoCl₂ in the space group R-3m, relaxed in r²SCAN+rVV10, with a 7×7×7 mesh of k-points. It starts as a ferromagnet, and its largest moment in μB ends at 2.7 in HSE06-D3(BJ), 2.5 in RPBE, 2.5 in rev-vdW-DF2, 2.6 in r²SCAN+rVV10 and 2.7 in ωB97M-V."}, "known_errors": ["This sort missed our check against the temperatures at which chlorosilanes and TiCl₄ begin to etch fluoride powders, which tests only an order. Over 17 cases, the energy of an atom's whole removal from one flat face in r²SCAN+rVV10 put 28 of 38 like pairs (74%) in the measured order, where the mark was 75% and chance gives 50%. Those cases rest on seven slabs, and no other ligand or sort of surface was tested.", "A search with twice the effort and another seed led DFT to a form of one of the changed surfaces over 0.1 eV lower in 11 of 46 repeated cases (by up to 1.33 eV). Those repeats were made without any deeper search. On halides, slabs with 1.5 to 2.1 times the atoms changed 12 cases' energies by 0.076 eV on average (2.1% of their mean size), and by at most 0.22. VASP, on the same structures and where it found the same total moments, changed 26 cases' energies by 0.035 eV on average (1.3% of their mean size), and by at most 0.18. A finer k-mesh changed 24 cases' energies by 0.007 eV on average (0.2% of their mean size), and by at most 0.08.", "With two or more ligands on the atom, one search alone can miss a far lower form. ", "Molecules and crystals passed our check of the changes between like cases, against measured or tabulated enthalpies, which include the vibrations that these energies lack. r²SCAN+rVV10's mean errors, with their shares of the enthalpies' mean size, were 0.17 eV (5%) for 19 sublimations of halides, 0.10 eV (9%) for 13 gaseous dimers and adducts, 0.31 eV (33%) for 9 gas reactions that each exchange two to four F for Cl (half of it from InF₃ alone) and 0.33 eV (35%) for 4 reactions that form gaseous acetylacetonates. In the first two groups its values mostly lie above the enthalpies. On r²SCAN+rVV10's structures the four shares were 4, 8, 50 and 52% in HSE06-D3(BJ); 11, 10, 39 and 46% in rev-vdW-DF2; 43, 42, 41 and 53% in RPBE; 4, 5, 35 and 24% in ωB97M-V.", "Energies are electronic ones, extrapolated to no smearing, with no zero-point, thermal or entropy terms and no spin–orbit coupling. They hold for this slab and coverage, and the slab's size wasn't varied for this case.", "These are differences between minima. No barrier was calculated, nor any decomposition of the ligands, and each gas is the one written molecule, though some would condense or form larger ones."], "values": [{"quantity": "energy to take up the last ligand from its acid", "definition": "[the starting surface] + Hhfac → [the surface with 1 hfac on its Co atom and 1 Cl fewer] + HCl", "eV": {"r²SCAN+rVV10": 0.37, "HSE06-D3(BJ)": 0.57, "rev-vdW-DF2": 0.5, "RPBE": 1.07, "ωB97M-V": 0.32}, "agreement": "The 4 methods with dispersion agree on the sign, and span 0.25 eV, or 68% of r²SCAN+rVV10's value. RPBE, without dispersion, has the same sign as r²SCAN+rVV10."}, {"quantity": "energy for the atom to leave with its ligands", "definition": "[the surface with 1 hfac on its Co atom and 1 Cl fewer] → [the surface without its Co atom and 2 Cl] + CoCl(hfac)", "eV": {"r²SCAN+rVV10": 2.11, "HSE06-D3(BJ)": 2.19, "rev-vdW-DF2": 1.32, "RPBE": -0.31, "ωB97M-V": 2.5}, "agreement": "The 4 methods with dispersion agree on the sign, and span 1.18 eV, or 56% of r²SCAN+rVV10's value. RPBE, without dispersion, has the opposite sign to r²SCAN+rVV10."}, {"quantity": "energy for the atom to leave as its plain halide", "definition": "[the starting surface] → [the surface without its Co atom and 2 Cl] + CoCl₂", "eV": {"r²SCAN+rVV10": 2.85, "HSE06-D3(BJ)": 3.03, "rev-vdW-DF2": 2.12, "RPBE": 0.88, "ωB97M-V": 3.11}, "agreement": "The 4 methods with dispersion agree on the sign, and span 0.99 eV, or 35% of r²SCAN+rVV10's value. RPBE, without dispersion, has the same sign as r²SCAN+rVV10."}, {"quantity": "energy of the whole removal from this site", "definition": "[the starting surface] + Hhfac → [the surface without its Co atom and 2 Cl] + CoCl(hfac) + HCl", "eV": {"r²SCAN+rVV10": 2.48, "HSE06-D3(BJ)": 2.76, "rev-vdW-DF2": 1.82, "RPBE": 0.75, "ωB97M-V": 2.82}, "agreement": "The 4 methods with dispersion agree on the sign, and span 1.00 eV, or 40% of r²SCAN+rVV10's value. RPBE, without dispersion, has the same sign as r²SCAN+rVV10."}, {"quantity": "energy of the whole removal from the bulk crystal", "definition": "[one Co atom's share of the bulk crystal] + Hhfac → CoCl(hfac) + HCl", "eV": {"r²SCAN+rVV10": 1.93, "HSE06-D3(BJ)": 2.08, "rev-vdW-DF2": 1.59, "RPBE": 0.64, "ωB97M-V": 2.09}, "agreement": "The 4 methods with dispersion agree on the sign, and span 0.50 eV, or 26% of r²SCAN+rVV10's value. RPBE, without dispersion, has the same sign as r²SCAN+rVV10."}], "notes": ["HSE06-D3(BJ)'s values are less sure, since the program warned of the starting surface, the surface with 1 hfac on its Co atom and 1 Cl fewer and the surface without its Co atom and 2 Cl (dispersion reference change).", "D3's coefficients for Co switch near these structures, by a step of about 0.05 eV for each such atom, so HSE06-D3(BJ)'s values, and any that build on them, are less sure."], "states": {"about": "All of these are r²SCAN+rVV10's, unless a key names another method. An atom's number is its place in the cell, and a bonded neighbour is any atom within about 1.3 times the sum of the covalent radii. Atoms' moments are Hirshfeld's. A slab's gap and edges are those of the whole thin slab at its k-points, surface states and underside included, so they aren't the material's own. Where a molecule has no bound empty level, its LUMO is a state of its box. The dipole is the whole cell's, and is positive where its positive end is on top. Numbers differ from state to state. Positions are those of the reacting atom, its ligands and their bonded neighbours, or of the atoms around a vacancy, with the vacuum along +z.", "each": [{"state": "the starting surface", "formula": "Co₂₄Cl₄₈", "bonded_neighbours_Å": {"Co15": "Cl63 2.32, Cl62 2.32, Cl44 2.35, Cl60 2.49, Cl45 2.49"}, "bonds_that_tie_it_to_the_surface_Å": {"Co15": [2.32, 2.32, 2.35, 2.49, 2.49]}, "bader_charges_e": {"Co15": 1.21}, "moments_muB": {"cell": 72.0, "Co15": 2.64, "sizes on the other Co": "2.62 to 2.64"}, "gap_eV": {"r²SCAN+rVV10": 1.56, "HSE06-D3(BJ)": 3.9}, "band_edges_from_the_vacuum_eV": {"r²SCAN+rVV10": {"highest_filled": -6.66, "lowest_empty": -5.1}, "HSE06-D3(BJ)": {"highest_filled": -7.62, "lowest_empty": -3.72}}, "dipole_e_Å": 0.01, "positions_Å": "Co15 14.56 9.95 13.64; Cl44 14.70 9.74 11.30; Cl45 14.06 7.51 13.74; Cl60 17.00 9.46 13.74; Cl62 15.25 12.11 14.14; Cl63 12.31 10.15 14.15"}, {"state": "the surface with 1 hfac on its Co atom and 1 Cl fewer", "formula": "Co₂₄C₅HO₂Cl₄₇F₆", "other_starts_relaxed_by_dft_lie_higher_by_eV": [0.0, 0.0, 0.26], "bonded_neighbours_Å": {"Co15": "O84 2.00, O72 2.22, Cl62 2.41, Cl60 2.43, Cl44 2.46, Cl45 2.47"}, "bonds_that_tie_it_to_the_surface_Å": {"Co15": [2.41, 2.43, 2.46, 2.47]}, "ligands'_bonds_to_metal_atoms_Å": ["hfac: O72–Co10 2.13, O72–Co15 2.22, O84–Co15 2.00"], "rise_from_its_starting_place_Å": 0.39, "bader_charges_e": {"Co15": 1.31, "O72": -1.23, "O84": -1.18, "sum over the ligands": -0.75}, "moments_muB": {"cell": 72.0, "Co15": 2.65, "sizes on the other Co": "2.62 to 2.65"}, "gap_eV": {"r²SCAN+rVV10": 1.42, "HSE06-D3(BJ)": 3.6}, "band_edges_from_the_vacuum_eV": {"r²SCAN+rVV10": {"highest_filled": -6.5, "lowest_empty": -5.08}, "HSE06-D3(BJ)": {"highest_filled": -7.61, "lowest_empty": -4.0}}, "dipole_e_Å": 0.03, "positions_Å": "Co10 17.63 11.75 13.79; Co15 14.83 9.63 14.02; Cl44 14.77 9.72 11.57; Cl45 14.05 7.30 13.76; Cl60 17.24 9.34 13.78; Cl62 12.48 10.13 14.16; O72 15.67 11.60 14.61; C73 15.20 12.12 15.68; C74 15.34 13.64 15.84; F75 14.25 14.17 16.41; F76 15.53 14.23 14.67; F77 16.38 13.93 16.65; C78 14.62 11.47 16.75; C79 14.58 10.07 16.87; C80 14.21 9.46 18.23; F81 13.61 10.34 19.04; F82 15.32 9.02 18.84; F83 13.39 8.42 18.06; O84 14.88 9.24 15.99; H85 14.26 12.07 17.58"}, {"state": "Hhfac", "formula": "C₅H₂O₂F₆", "bonded_neighbours_Å": {"H1": "O14 1.01"}, "bader_charges_e": {"H1": 0.65, "O14": -1.16}}, {"state": "HCl", "formula": "HCl", "bonded_neighbours_Å": {"H1": "Cl2 1.28"}, "bader_charges_e": {"H1": 0.29, "Cl2": -0.29}}, {"state": "the surface without its Co atom and 2 Cl", "formula": "Co₂₃Cl₄₆", "other_starts_relaxed_by_dft_lie_higher_by_eV": [0.93], "bonded_neighbours_Å": {"Cl43": "Co7 2.34, Co23 2.34", "Cl59": "Co10 2.22, Co23 2.44", "Cl60": "Co16 2.22, Co7 2.44", "Co23": "Cl43 2.34, Cl53 2.43, Cl59 2.44, Cl56 2.50, Cl50 2.50, Cl48 2.52", "Co7": "Cl43 2.34, Cl53 2.43, Cl60 2.44, Cl45 2.50, Cl32 2.51, Cl30 2.52", "Co10": "Cl59 2.22, Cl58 2.27, Cl57 2.29, Cl56 2.29", "Co16": "Cl60 2.22, Cl61 2.27, Cl47 2.29, Cl45 2.29"}, "moments_muB": {"cell": 69.0, "sizes on the other Co": "2.60 to 2.64"}, "gap_eV": {"r²SCAN+rVV10": 1.39, "HSE06-D3(BJ)": 3.7}, "dipole_e_Å": 0.09, "positions_Å": "Co7 14.15 7.48 11.44; Co10 18.08 11.65 13.58; Co16 11.62 7.37 13.58; Co23 16.99 9.37 11.44; Cl43 14.69 9.75 11.33; Cl59 17.01 9.72 13.85; Cl60 13.81 7.60 13.85"}, {"state": "CoCl(hfac)", "formula": "CoC₅HO₂ClF₆", "other_starts_relaxed_by_dft_lie_higher_by_eV": [0.0], "bonded_neighbours_Å": {"Co1": "O15 1.89, O3 1.89, Cl2 2.08"}, "bader_charges_e": {"Co1": 1.25, "Cl2": -0.57, "O3": -1.17, "O15": -1.17}, "moments_muB": {"molecule": 3.0, "Co1": 2.59, "Cl2": 0.21}, "homo_lumo_gap_eV": {"r²SCAN+rVV10": 2.01, "HSE06-D3(BJ)": 4.01}, "positions_Å": "Co1 7.06 8.96 10.87; Cl2 5.41 9.77 11.84; O3 7.36 8.22 9.16; C4 8.47 7.78 8.74; C5 8.40 7.25 7.30; F6 7.99 8.21 6.47; F7 7.53 6.23 7.23; F8 9.59 6.81 6.87; C9 9.68 7.74 9.43; C10 9.78 8.21 10.74; C11 11.12 8.14 11.47; F12 11.52 9.37 11.81; F13 12.08 7.59 10.72; F14 11.00 7.42 12.59; O15 8.85 8.71 11.44; H16 10.55 7.33 8.95"}, {"state": "CoCl₂", "formula": "CoCl₂", "bonded_neighbours_Å": {"Co1": "Cl2 2.06, Cl3 2.06"}, "bader_charges_e": {"Co1": 1.06, "Cl3": -0.53}, "moments_muB": {"molecule": 3.0, "Co1": 2.58, "Cl2": 0.21, "Cl3": 0.21}}]}, "run_times": ["r²SCAN+rVV10 relaxation in our DFT code, with the learned potential PET-MAD choosing the steps, 9 runs (69 to 85 atoms): 333 to 1,453 s each on 16 vCPUs (AMD EPYC, Intel Xeon).", "r²SCAN+rVV10 single point in our DFT code, with a search for lower electronic states, 9 runs (69 to 85 atoms): 234 to 615 s each on 16 vCPUs (AMD EPYC).", "search for low forms with the learned potential PET-MAD and D3(BJ), 5 runs (69 to 85 atoms): 965 to 1,533 s each on 16 vCPUs (AMD EPYC).", "search for low forms with the learned potential PET-MAD and D3(BJ) (72 atoms): 906 s on 32 vCPUs (Intel Xeon).", "rev-vdW-DF2 single point in our DFT code, with a search for lower electronic states, 4 runs (69 to 85 atoms): 100 to 287 s each on 16 vCPUs (AMD EPYC).", "RPBE single point in our DFT code, with a search for lower electronic states, 4 runs (69 to 85 atoms): 73 to 213 s each on 16 vCPUs (AMD EPYC).", "HSE06-D3(BJ) single point in our DFT code, with a search for lower electronic states, 2 runs (69 to 72 atoms): 38 to 58 s each on one H100.", "ωB97M-V single point in our DFT code, with a search for lower electronic states, 4 runs (69 to 85 atoms): 108 to 126 s each on one H200.", "anneals by molecular dynamics, and relaxations with a learned potential, and not DFT, 3 runs (69 to 85 atoms): 50 to 108 s each on one shared H100.", "HSE06-D3(BJ) single point in our DFT code, with a search for lower electronic states, 2 runs (69 to 85 atoms): 42 to 52 s each on one H200.", "search for a molecule's low forms with the learned potential OrbMol-v2, 4 runs (2 to 16 atoms): 9 to 210 s each on 8 vCPUs (AMD EPYC).", "r²SCAN+rVV10 relaxation of a molecule in our DFT code, with the learned potential OrbMol-v2 choosing the steps, 5 runs (2 to 16 atoms): 13 to 415 s each on 16 vCPUs (AMD EPYC).", "r²SCAN+rVV10 single point of a molecule in our DFT code, with a search for lower electronic states, 3 runs (15 to 16 atoms): 29 to 119 s each on 16 vCPUs (AMD EPYC).", "rev-vdW-DF2 single point of a molecule in our DFT code, with a search for lower electronic states, 2 runs (15 to 16 atoms): 20 to 105 s each on 16 vCPUs (AMD EPYC).", "RPBE single point of a molecule in our DFT code, with a search for lower electronic states, 2 runs (15 to 16 atoms): 13 to 54 s each on 16 vCPUs (AMD EPYC).", "HSE06-D3(BJ) single point of a molecule in our DFT code, with a search for lower electronic states, 3 runs (3 to 16 atoms): 17 to 21 s each on one H200.", "ωB97M-V single point of a molecule in our DFT code, with a search for lower electronic states, 3 runs (3 to 16 atoms): 22 to 39 s each on one H200.", "r²SCAN+rVV10 single point of a molecule in our DFT code, with a search for lower electronic states, 2 runs (2 to 3 atoms): 37 to 79 s each on 8 vCPUs (AMD EPYC).", "rev-vdW-DF2 single point of a molecule in our DFT code, with a search for lower electronic states, 2 runs (2 to 3 atoms): 21 to 40 s each on 8 vCPUs (AMD EPYC).", "RPBE single point of a molecule in our DFT code, with a search for lower electronic states, 2 runs (2 to 3 atoms): 9 to 25 s each on 8 vCPUs (AMD EPYC).", "HSE06-D3(BJ) single point of a molecule in our DFT code, with a search for lower electronic states (2 atoms): 17 s on 8 vCPUs (AMD EPYC).", "ωB97M-V single point of a molecule in our DFT code, with a search for lower electronic states (2 atoms): 60 s on 8 vCPUs (AMD EPYC).", "r²SCAN+rVV10 single point of the bulk crystal in our DFT code, with a search for lower electronic states (3 atoms): 8 s on 16 vCPUs (AMD EPYC).", "rev-vdW-DF2 single point of the bulk crystal in our DFT code, with a search for lower electronic states (3 atoms): 6 s on 16 vCPUs (AMD EPYC).", "RPBE single point of the bulk crystal in our DFT code, with a search for lower electronic states (3 atoms): 6 s on 16 vCPUs (AMD EPYC).", "HSE06-D3(BJ) single point of the bulk crystal in our DFT code, with a search for lower electronic states (3 atoms): 100 s on 16 vCPUs (AMD EPYC).", "ωB97M-V single point of the bulk crystal in our DFT code, with a search for lower electronic states (3 atoms): 30 s on one H200."]}